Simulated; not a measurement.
{"formula": "Cs2BeI5", "space_group": "Cm", "property": "plasma frequency and Fermi velocity", "method": {"name": "r²SCAN+rVV10", "program": "The DFT code and BoltzTraP2 26.3.1", "known_error": "In our tests on 28 metals, its plasma frequencies missed the measured ones by 13% in the median and were mostly too high, most of all in the magnets Fe and FeSn, at 1.7 and 2.6 times the measured."}, "notes": ["BoltzTraP2 interpolated the bands from 1256 irreducible k-points. The sums over the Fermi surface are at 300 K, without spin–orbit coupling. The plasma frequency is Drude's, unscreened. All electrons are taken to have one mean free path λ, which isn't calculated. Correlations that make electrons heavier are left out."], "caution": "Some of these results are doubtful; see the notes after them.", "values": {"plasma_frequency_eV": 2.26, "rms_fermi_velocity_1e5_m_per_s": 11.1, "resistivity_times_mean_free_path_1e-16_ohm_m2": 107, "lowest_plasma_frequency_eV": 0.03, "highest_plasma_frequency_eV": 3.91, "resistivity_times_mean_free_path_along_best_axis_1e-16_ohm_m2": 35.6, "resistivity_times_mean_free_path_along_worst_axis_1e-16_ohm_m2": null}, "structure": {"cell": {"a": 9.614, "b": 11.934, "c": 6.659, "beta": 106.1}, "sites": [["Cs", "4b", 0, 0.2296, 0], ["Be", "2a", 0.3918, 0, 0.2988], ["I", "2a", 0.2664, 0, 0.9317], ["I", "2a", 0.6679, 0, 0.349], ["I", "2a", 0.6934, 0, 0.8582], ["I", "4b", 0.3393, 0.1734, 0.4419]], "relaxed_in": "r²SCAN+rVV10", "starting_structure": "a calculated one from the Alexandria database"}, "ground_state": {"method": "r²SCAN+rVV10", "program": "dft", "energy_above_hull_meV_per_atom": 77, "magnetic_order": "none"}, "notes_on_the_results": {"notes": ["The plasma frequency is 3.91 eV along c, 0.03 along b and 0.03 normal to the bc plane, with a root mean square of 2.26. On their own k-mesh, these sums have 0.072 states per eV and atom at the Fermi level.", "The resistivity times λ is 35.6 × 10⁻¹⁶ Ω m² along c, over 100000 along b and over 100000 normal to the bc plane, with a harmonic mean of 107. A product of over 999 isn't given as a value, since it is only rough, and the k-mesh's noise can make it far too low.", "A plasma frequency under 0.2 eV may be mostly the k-mesh's noise.", "Its free electrons move almost only along one direction. Such a metal often opens a gap by a Peierls distortion, which needs a larger cell or less symmetry than the relaxation allows.", "The remaining notes are on the crystal's structure and ground state.", "In our runs, under 1% of the halogen-rich crystals that began from a measured structure were metals without moments. So the real crystal may distort, split its valences or take moments, and have a gap, though HSE06 seldom opened one in such a metal's own structure."]}, "run_times": {"this_property": ["r²SCAN+rVV10 single point with band energies, 7 runs (8 atoms, 147 k-points): from 18 s (bands at 64 k-points) to 62 s (bands at 320 k-points) on 16 vCPUs (Intel Xeon), summing to 5.0 min.", "BoltzTraP2, band interpolation and Boltzmann transport, 4 runs (8 atoms, 1 band): from 3 s (64 irreducible k-points) to 16 s (1,256 irreducible k-points) on 4 vCPUs (AMD EPYC), summing to 27 s.", "Together these used 82 vCPU-minutes."]}}